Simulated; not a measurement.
{"formula": "K2Pd3S4", "space_group": "Fddd", "property": "lattice thermal conductivity", "of": {"temperature_K": 600}, "method": {"name": "the phonons' Boltzmann equation with three-phonon, four-phonon and isotope scattering, and wave-like tunnelling between branches, on forces from r²SCAN", "program": "The DFT code, phono3py 4.13 and FourPhonon 1.3, with our own scripts for the force constants", "known_error": "In our tests near 300 K, some in PBEsol, crystals that were too anharmonic for this method or had imaginary modes came out at 0.3 to 4 times the measured value."}, "notes": ["The crystal is taken as perfectly ordered, and any mixing of its elements on one kind of site, as in a solid solution, would usually lower the conductivity, and greatly if their masses differ widely.", "An element's sites are numbered in the order in which the structure lists them.", "Wavevectors q are in the reciprocal axes of the conventional cell.", "The remaining notes are on the crystal's structure and ground state.", "The gap in r²SCAN is typically 20 to 30% too narrow, by our tests."], "caution": "Some of these results are doubtful; see the notes after them.", "values": {"conductivity_W_per_m_K": null}, "structure": {"origin_choice": 2, "cell": {"a": 6.12, "b": 10.704, "c": 25.839}, "sites": [["K", "16g", 0.125, 0.125, 0.5467], ["Pd", "8a", 0.125, 0.125, 0.125], ["Pd", "16g", 0.125, 0.125, 0.3742], ["S", "32h", 0.1192, 0.2912, 0.0651]], "relaxed_in": "r²SCAN", "starting_structure": "a calculated one from the Materials Project"}, "ground_state": {"method": "r²SCAN", "program": "dft", "energy_above_hull_meV_per_atom": 0, "magnetic_order": "none"}, "notes_on_the_results": {"notes": ["The conductivity isn't settled, since in displacements as large as thermal motion's at 600 K the cubic forces are 30.6% of the harmonic ones, and we trust force constants of the lattice at rest only up to 30%. The fitted force constants give no imaginary phonon.", "Its phonons' widths are on average 9.6% of their frequencies, where we trust this perturbation theory only up to 8%. Without four-phonon scattering, whose calculated rates are unsure once they are so high, the mean width would be 3.3%. The solution itself came to 0.67 W/(m K), as a mean over directions. That and the figures below may be far off, and count as no values. In our tests, crystals that were too anharmonic mostly came out at 0.4 to 0.9 times their measured conductivities, but CuI at 4 times. The force constants were fitted to the forces in 78 randomly displaced supercells, with Born charges found by perturbation theory with r²SCAN.", "By direction, the solution came to 0.88 W/(m K) along a, 0.91 along b and 0.22 along c.", "The heat capacity is 1.73 MJ/(m³ K). In displacements as large as classical thermal motion's, the cubic forces are 31% of the harmonic ones. The strongest bonds set that figure, which says little of a loosely held atom. Over all the modes, most of which carry little heat, the phonons' widths are on average 9.6% of their frequencies, and would be 3.3% without four-phonon scattering. Four-phonon collisions make 33% of the scattering of those that carry the heat.", "Half of the heat is carried by phonons below 85 cm⁻¹, and nine tenths below 163, in a spectrum that reaches 359 and whose widest gap runs from 194 to 234. Half is carried by free paths of over 2.3 nm, in modes that hold 5.1% of the heat capacity. Half is carried by phonons that are faster than 1.6 km/s, and half by those that live longer than 1.5 ps. These medians follow whichever modes still carry the heat, so more scattering can raise them. Those figures are of the mean over directions. In the worst one, half of the heat is carried by modes that hold 0.17% of the heat capacity, and the carriers' velocities have a median component that way of 1.2 km/s, and their lifetimes a median of 4.9 ps. In the best, those are 3.4%, 1.4 km/s and 1.5 ps.", "By frequency, in steps of 20 cm⁻¹ from zero, the shares of the heat are 10, 21, 15, 2, 10, 11, 17, 4, 5 and 1%, with 4% above 200. By branch, counted from the lowest at each wavevector, the first 6 carry 9, 11, 8, 10, 5 and 4%, and the other 48 together 53%.", "These are the 8 modes with the largest shares of the heat on this mesh of 420 wavevectors, each with its number of equivalent wavevectors, its frequency, speed and lifetime, and their joint share: branch 4 at q = (1/7, 0, 0), ×2, 29 cm⁻¹, 3.6 km/s, 4.5 ps, 1.4%; branch 4 at q = (1/7, 0, 1/3), ×4, 30 cm⁻¹, 3.4 km/s, 3.1 ps, 1.3%; branch 4 at q = (1/7, 1/5, 0), ×4, 37 cm⁻¹, 3.2 km/s, 3.6 ps, 1.2%; branch 3 at q = (0, 1/5, 0), ×2, 23 cm⁻¹, 3.6 km/s, 4.7 ps, 1.1%; branch 3 at q = (0, 1/5, 1/3), ×4, 24 cm⁻¹, 3.3 km/s, 3.5 ps, 1.1%; branch 5 at q = (1/7, 1/5, 2/3), ×8, 40 cm⁻¹, 3.1 km/s, 2.2 ps, 1.0%; branch 2 at q = (0, 1/5, 1/3), ×4, 13 cm⁻¹, 1.8 km/s, 9.6 ps, 0.9%; branch 3 at q = (0, 0, 1/3), ×2, 12 cm⁻¹, 2.6 km/s, 12 ps, 0.9%. The modes nearest Γ also stand for the longer waves that the mesh misses, so their shares, and those of the lowest frequencies, depend on the mesh. The four-phonon rates are sampled at random, so the lifetime and share of a mode that is scattered mostly that way can be far off.", "It would be 56% higher without four-phonon scattering, 1% higher with one isotope of each element, and the same by relaxation times, which treat every collision as resisting the flow. Tunnelling between modes gives 27% of it, or 0.18 W/(m K), which is left out of the shares of the heat above. Our own correction for the longest sound waves, which phono3py's mesh samples poorly, gives 4% of the conductivity. In grains of 100 nm, whose walls scatter every phonon, it is 0.65 W/(m K), or 97% as much. That includes 0.18 W/(m K) of tunnelling, which was calculated again with the walls' scattering added to the modes' widths. Of the heat in those grains, tunnelling aside, half is carried below 88 cm⁻¹ and nine tenths below 166, and the lowest three branches carry 27%. With tunnelling, the conductivity within such a grain is 0.85 W/(m K) along a, 0.88 along b and 0.21 along c. Tunnelling isn't calculated again for the mean values without four-phonon scattering and with one isotope of each element, but is held at 0.18 W/(m K).", "By the fitted force constants, the lowest optical mode at Γ is 26 cm⁻¹, moving the atoms mostly along b, with 69% of its kinetic energy on Pd (46% on Pd2 and 23% on Pd1) and 27% on S; and the lowest mode of the waves that double the cell, at the zone-boundary point q = (0, 0, 1), is 17 cm⁻¹, with 64% of its kinetic energy on Pd (43% on Pd2 and 22% on Pd1), 25% on S and 10% on K. Under 40 cm⁻¹ the fit can be off by tens of cm⁻¹, and can hide a weak instability. A mode can be low because its atoms are heavy, so these shares needn't show which atom is held most loosely.", "At 600 K its phonons are strongly damped. Heat then also shifts their frequencies, which is left out, and can change the value by a third or more.", "A separate calculation of its harmonic spectrum, by frozen waves, found no imaginary mode at its own wavevectors."]}, "run_times": {"this_property": ["Drawing of randomly displaced supercells: 2 s on 4 vCPUs (Intel Xeon).", "r²SCAN single point, 82 runs: from 9 s (54 atoms, 2×2×2 k-mesh) to 40 s (90 atoms, 6 k-points) on 16 vCPUs (AMD EPYC), summing to 28 min.", "r²SCAN DFPT permittivity and Born charges with their ground state (18 atoms, 75 k-points, further k-points of its own for the field's response): 30 s on 16 vCPUs (AMD EPYC).", "phono3py and FourPhonon, phonon Boltzmann transport with three-phonon scattering and randomly sampled four-phonon processes, after a fit of force constants to given forces (18 atoms, 420 three-phonon q-points): 3.6 min on 16 vCPUs (Intel Xeon).", "Together these used 8.7 vCPU-hours."]}}